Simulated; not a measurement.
{"formula": "Li2NbI6", "space_group": "R-3", "property": "magnetic ordering temperature, exchange couplings and magnons", "method": {"name": "r²SCAN+rVV10 fit to collinear orders' energies, with a classical Monte Carlo", "program": "The DFT code and UppASD 6.0.2", "known_error": "On insulators in our tests, it came within a quarter of the measured ordering temperature for 8 of 17, and was mostly too high."}, "notes": ["The couplings are from the energies of collinear orders, with the relaxed crystal held. 10 runs were made, in cells of up to 36 atoms. The k-meshes have 16 to 32 points. The order's distortion, which is averaged out of the structure, is left out of these runs too. It lowers the calculated order, so the model can understate that order's stability and its ordering temperature.", "The Curie–Weiss temperature is much rougher than an ordering temperature, and can have the wrong sign where couplings compete.", "With the same couplings, quantum spins S would have mean-field and Curie–Weiss temperatures (S + 1)/S times as large as these classical ones.", "The values leave out spin–orbit coupling.", "The remaining notes are on the crystal's structure and ground state.", "Without a U, the gap in r²SCAN+rVV10 of a compound with moments on an open d shell can be several times too narrow.", "r²SCAN+rVV10 can choose the wrong magnetic order, or give one to a crystal that really has none."], "caution": "Some of these results are doubtful; see the notes after them.", "values": {"curie_temperature_K": null}, "structure": {"cell": {"a": 7.153, "c": 20.071}, "sites": [["Li", "6c", 0, 0, 0.3324], ["Nb", "3a", 0, 0, 0], ["I", "18f", 0.0022, 0.3204, 0.082]], "relaxed_in": "r²SCAN+rVV10", "starting_structure": "a calculated one, made by putting other elements into a structure from the Materials Project or the Crystallography Open Database and relaxing it with the learned potential PET-OMat"}, "ground_state": {"method": "r²SCAN+rVV10", "program": "dft", "energy_above_hull_meV_per_atom": 11, "magnetic_order": "ferromagnetic"}, "notes_on_the_results": {"notes": ["The fit is too poor for any of the figures below to be given as a value. Such a misfit comes from couplings of more than two spins, from orbitals that are filled differently in different orders, or from longer couplings than could be fitted.", "They are fitted to E = −Σ J e·e over pairs of unit vectors, so a positive J favours parallel spins. There are 2 couplings, out to 7.9 Å, which take in those of longer bonds. Of the couplings, 1 is too small to tell from none, and taken as none. The fit misses the energies by 1.2 meV per spin, where those energies span 6.3 meV per spin. The spins are Nb 1.0 μB, by the orders' net moments.", "The chief couplings in meV, each with the first atom's number of such neighbours: Nb–Nb +0.75 (6 at 7.86 Å).", "All of one atom's couplings add up to: Nb +4.53 meV.", "In the model this order is stable against every small turn, so no spiral, canting or other order lies lower.", "In a classical Monte Carlo (UppASD) it orders at 13 K, against 18 K in mean field. The Curie–Weiss temperature is +18 K for these classical spins.", "Magnons, by UppASD's linear spin-wave theory without anisotropy: their band is 18 meV wide, and the stiffness D of ħω = Dq² is 67 meV Å², the geometric mean of three principal values that run from 39 to 200. That is an exchange stiffness A of 0.09 pJ/m.", "The remaining notes are on the crystal's structure and ground state.", "A distortion to a lower symmetry strains the crystal by up to 0.5% and shifts atoms by up to 0.03 Å, which is averaged out in the structure that is given."]}, "run_times": {"this_property": ["r²SCAN+rVV10 single point, 10 runs (spin-polarised): from 17 s (18 atoms, 32 k-points) to 1.7 min (36 atoms, 16 k-points) on 16 vCPUs (Intel Xeon), summing to 7.3 min.", "UppASD, classical Heisenberg Monte Carlo temperature scan with the model's ground state and spin waves (1 spin and 3 couplings per cell, supercells of some thousands of spins): 22 s on 16 vCPUs (AMD EPYC).", "Together these used 2.0 vCPU-hours."]}}